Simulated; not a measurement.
{"formula": "Ce4PuS10", "space_group": "I4/m", "property": "magnetic ground state among collinear orders", "method": {"name": "r²SCAN", "program": "dft", "known_error": "On compounds of Ce, Yb and the actinides in our tests, it told rightly whether a magnet has a net moment or is an antiferromagnet in 29 of 41, and gave moments to 30 of 43 that have no magnetic order."}, "notes": ["The moments are spins alone, and a site's is that within a sphere whose radius is about 0.4 of its atom's shortest bond.", "A label such as S2 counts that element's sites, in the structure's order.", "The values with spin–orbit coupling rest on a further run, with no atom moved and the spins started along c. All the others leave it out. A small change in an actinide's spin doesn't show that the coupling matters little.", "r²SCAN leaves the 4f electron of trivalent Ce at the Fermi level, which can make an insulator a metal. A partly filled 4f shell has several states in r²SCAN, and a calculation can end in one that is up to 0.1 eV per atom above the lowest.", "A partly filled 5f shell has several states in r²SCAN, and a calculation can end in one that is up to 0.1 eV per atom above the lowest, with another gap and another ranking of the magnetic orders.", "The moments on plutonium are the spins alone, without the orbital moment, which opposes the spin and is usually as large or larger. The real moments on plutonium, and their order, may be quite different, or they may vanish. With five 5f electrons plutonium's real moment is about 1 μB at most, and with six it is zero, so a larger spin here doesn't mean a larger real moment.", "r²SCAN puts the filled 5f levels of plutonium too high and the empty ones too low, so the real gap may be much wider than r²SCAN's."], "caution": "Some of these results are doubtful; see the notes after them.", "structure": {"cell": {"a": 10.319, "c": 6.577}, "sites": [["Ce", "8h", 0.2003, 0.3996, 0], ["Pu", "2a", 0, 0, 0], ["S", "4d", 0, 0.5, 0.25], ["S", "16i", 0.0993, 0.1977, 0.2487]], "relaxed_in": "r²SCAN", "starting_structure": "a calculated one from the Alexandria database"}, "values": {"magnetic_order": "antiferromagnetic", "kind_of_order_is_decided_in_this_method": false, "net_moment_μB_per_formula_unit": 0.0, "site_moments_μB": {"Pu": [4.1, -4.1], "S2": [0.03, -0.03]}, "with_spin_orbit": {"sizes_of_spin_moments_μB": {"Pu": 3.91}}, "without_it_on_the_same_k_points": {"sizes_of_spin_moments_μB": {"Pu": 4.1}}, "list_of_orders": [{"order": "the ground state's order (spins opposed in all of the Pu–Pu pairs at 6.58 Å and half at 8.00 Å)", "energy_meV_per_magnetic_atom": -1.3}, {"order": "parallel spins", "energy_meV_per_magnetic_atom": 0}, {"order": "spins opposed in none of the Pu–Pu pairs at 6.58 Å and half at 8.00 Å", "energy_meV_per_magnetic_atom": 0.3}, {"order": "spins opposed in none of the Pu–Pu pairs at 6.58 Å and all at 8.00 Å", "energy_meV_per_magnetic_atom": 1.2}]}, "ground_state": {"method": "r²SCAN", "program": "dft", "energy_above_hull_meV_per_atom": 43}, "notes_on_the_results": {"notes": ["By their coarse meshes of k-points, the list's energies can be several meV off.", "The magnetic order is undecided, since the orders that were compared may have ended in different structures or states. The values are for the one that ends lowest. Spins are opposed in all of the Pu–Pu pairs at 6.58 Å and in half at 8.00 Å. The spins form alternating (101) layers, 5.5 Å apart. With its spins parallel, the net moment is 4.00 μB per formula unit, which counts the spin outside the spheres too.", "This is the lowest state found from four collinear starts. The list's distances and energies, per Pu, are from rougher runs with fewer k-points, on the structure relaxed from parallel spins. With the full k-points, and relaxed only where that promised a gain, this state lies 17.8 meV per Pu below parallel spins. Relaxing this order promised next to no gain, so its structure is the one to which the parallel start relaxed.", "The spins lie far apart for so large a coupling. So the final difference probably comes from a distortion or a state that only one of the orders reached.", "Its Ce comes out tetravalent, with no moment, which is doubtful in a compound without N, O, F or Cl: in our tests Ce was trivalent in all 30 such compounds that had a gap and a measured structure, though most of their formulas ask for that. So the real crystal, if it exists, may have moments on Ce, and then a narrower gap or none, whatever the method's usual error."]}}